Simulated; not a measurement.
{"formula": "HfZrZn2", "space_group": "P4/mmm", "property": "Bader charges", "method": {"name": "r²SCAN, with Bader's analysis of the density", "program": "our DFT code", "known_error": "In our tests on over 100 crystals, our DFT code's and VASP's mean charges of an element differed by 0.01 e in the median, and by about 0.3 e at most, in perchlorates, where our DFT code's match a calculation with all the electrons."}, "notes": ["A Bader charge is not an oxidation state: in a salt it's usually smaller, and in an alloy it also counts how the atoms share the space.", "Our own script averages the atoms' charges, and gives any maximum of the density on a bond between two like atoms of a non-metal or metalloid to those atoms.", "Electrons between the atoms, as in an electride, count as an atom's unless the density has a maximum there.", "The values leave out spin–orbit coupling."], "structure": {"cell": {"a": 3.299, "c": 6.613}, "sites": [["Hf", "1a", 0, 0, 0], ["Zr", "1b", 0, 0, 0.5], ["Zn", "2h", 0.5, 0.5, 0.2428]], "relaxed_in": "r²SCAN", "starting_structure": "a calculated one from the Alexandria database"}, "values": {"mean_charges_e": {"Hf": 1.08, "Zr": 1.08, "Zn": -1.08}, "mean_basin_volumes_Å3": {"Hf": 16.7, "Zr": 16.9, "Zn": 19.2}}, "ground_state": {"method": "r²SCAN", "program": "our DFT code", "energy_above_hull_meV_per_atom": 15, "magnetic_order": "none"}, "run_times": {"this_property": ["Our DFT code, r²SCAN single point with Bader charges (4 atoms, 2,744 k-points): 20 s on 4 vCPUs (AMD EPYC)."]}}